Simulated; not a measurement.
{"film": "amorphous In–Zn oxide (In:Zn = 1:2)", "defect": "one H in an oxygen vacancy", "method": "Plane-wave PAW DFT in VASP 6.6.1, with the potentials In_d, Ga_d_GW, Zn, O and H, at 450 eV, in a periodic amorphous cell of about 72 metal atoms, made self-consistent at the one k-point (¼, ¼, ¼). Each run begins with a rough one in PBEsol, which in a charged cell gives a BRMIX warning, as it starts from neutral atoms. Every run is a single point at a structure that r²SCAN relaxed in our DFT code, in a cell that a learned potential had quenched. A defect's structure is a minimum from a search about one site. It needn't be the lowest there, nor its charge the stable one. The cell has one defect for about 100 O, and a uniform background cancels any charge. Its O are matched to the perfect film's by the least movement, which also names any vacant site, and a distance from the defect is from the nearest of that site and its H. r²SCAN and LAK are meta-GGAs, and HSE06 is a screened hybrid. A quadrupole coupling, as NMR sees it, is C_Q = eQV_zz/h, where V_zz is the largest principal value in size of the electric field gradient at the nucleus, with the atoms at rest and no spin. η is that tensor's asymmetry, from 0 to 1, and near 1 the sign of C_Q means little. Q is 2.85783 for ²H, −25.58 for ¹⁷O, 772 for ¹¹⁵In, 107 for ⁷¹Ga and 122 for ⁶⁷Zn, in mb (Pyykkö, Mol. Phys. 116, 1328, 2018), the last good to 8%. The cores are frozen, so their polarisation is left out. The atoms described are any H, any hydroxyl's O, the nearest metal to any H on metal and, where electrons are trapped, the nearby metal or pair of metals whose spheres gain most s electrons in r²SCAN. Beside an H, those must also match the metals that hold the electrons in our DFT code. If that leaves no O or no metal, the most changed one is added, which is that within 4 Å whose 1s level the defect moves most, up or down. In, Ga and Zn count as bonded to O within 2.65, 2.35 and 2.5 Å, and to H within 2.45, 2.2 and 2.25, and H to O within 1.3.", "film's_making": "The film is modelled by 7 cubic, periodic and stoichiometric cells of 156 atoms, with no surface and no hydrogen of their own. A learned potential cooled each from a melt, at 10 K/ps from 1,900 to 700 K, at no pressure. 1 more of this film's cells was dropped for beginning to crystallise. r²SCAN relaxed the cells to zero pressure, though a cube keeps a shear stress of about 1 GPa, and aged them: it put a vacancy (neutral, and +2) or a proton at each O, or a hydride beside each metal atom, relaxed, undid that and relaxed again, and kept any form that was over 0.04 eV lower with no O–O or metal–metal bond. A wider search can still find lower ones. A sputtered or ALD film isn't made so, and its structure may differ.", "known_errors": "Against PySCF's r²SCAN with all electrons in 11 small molecules, the gradients at In, Ga and Zn were on average 10 to 12% too small with the usual potentials, and 2 to 4% with semicore ones, which free the next s and p shells. With either they were about 4% too small at O, and 3% too large at H. In four cells of amorphous InGaZnO₄, semicore potentials raised In's by 10%, Ga's by 9% and Zn's by 4%. No value here is corrected for that. In five defects' cells with the usual potentials, a cutoff of 600 eV or four k-points moved an element's in r²SCAN by under 1% on average. No larger cell was tried, and no second code has repeated a film.", "lab_check": "Against seven measured couplings of Zn, Ga and O in crystalline oxides and hydroxides, r²SCAN's median miss was 20%, which misses our bar of 15%, LAK's 20% and HSE06's 18%. r²SCAN's were 20 to 26% too small at three Ga, 43% at the one Zn, and up to 17% too large at three O. With semicore potentials, which we tried afterwards, its median miss was 18%. We found none at In or H, or in a film.", "series": "Quadrupole couplings: single H atoms in oxygen vacancies in amorphous In–Zn oxide (In:Zn = 1:2)", "cell": {"name": "cell 7, site 108", "atoms_with_no_defect": "In24 Zn48 O84", "side_Å": 12.44, "film's_density_g/cm³": 6.17}, "charge": "+1", "hydrogen_is": "H on metal", "metals_about_the_vacant_site_in_the_perfect_film": "Zn4", "atoms_within_4_Å_of_the_defect_or_described_below,_by_their_numbers_in_this_cell,_xyz_in_Å": "the vacant site: 0.18 -0.16 0.33; H 155: 0.00 0.00 0.00; Zn 68: 0.11 -0.53 -1.58; Zn 31: -1.46 0.56 0.95; Zn 30: 2.29 0.73 1.09; O 105: -2.31 1.67 -0.34; O 149: -2.27 -0.97 1.80; O 141: 0.89 0.74 -2.91; O 127: 0.74 -2.36 -1.93; Zn 62: -0.08 0.62 3.36; O 82: 3.26 -0.78 0.48; Zn 48: 0.01 -3.23 -0.38; O 140: 1.71 1.14 2.84; O 79: 2.16 2.40 0.18; O 98: -1.53 -0.70 -2.78; Zn 35: -1.81 1.34 -2.39; O 85: -1.35 1.84 2.59; In 4: 1.50 2.58 -1.78; Zn 41: -1.22 -2.23 2.74; O 89: 0.29 -1.37 3.64; O 102: -1.98 -2.84 -0.70; O 113: -0.17 -3.45 1.58; O 146: -0.64 2.98 -2.01; Zn 54: -2.95 -1.80 -1.96", "nuclei": [{"nucleus": "²H of atom 155", "is": "an H on metal", "neighbours_(and_how_many_O_each_metal_has)": "Zn at 1.67 Å (3 O), Zn at 1.83 Å (3 O); nearest O at 2.87 and 3.06 Å", "C_Q_MHz": {"r²SCAN": 0.055, "LAK": 0.057, "HSE06": 0.057}, "η": {"r²SCAN": 0.35, "LAK": 0.34, "HSE06": 0.36}}, {"nucleus": "¹⁷O of atom 149", "is": "the most changed O within 4 Å", "neighbours_(and_how_many_O_each_metal_has)": "Zn at 1.89 Å (4 O), Zn at 1.93 Å (3 O), Zn at 2.00 Å (4 O), Zn at 2.24 Å (4 O)", "from_the_defect_Å": 2.97, "in_the_perfect_film": "Zn at 1.95 Å (4 O), Zn at 1.95 Å (4 O), Zn at 2.00 Å (4 O), Zn at 2.12 Å (5 O)", "moved_from_there_Å": 0.09, "in_the_perfect_film_in_r²SCAN": {"C_Q_MHz": 4.57, "η": 0.12}, "C_Q_MHz": {"r²SCAN": 3.66, "LAK": -3.43, "HSE06": 3.82}, "η": {"r²SCAN": 0.97, "LAK": 0.99, "HSE06": 0.98}}, {"nucleus": "⁶⁷Zn of atom 68", "is": "the nearest metal to an H on metal", "neighbours": "O at 1.97, 2.00 and 2.04 Å; H at 1.67 Å; nearest metal Zn at 2.79 Å", "from_the_defect_Å": 1.67, "in_the_perfect_film": "O at 1.93, 1.98, 2.01 and 2.03 Å; nearest metal Zn at 2.82 Å", "moved_from_there_Å": 0.02, "in_the_perfect_film_in_r²SCAN": {"C_Q_MHz": 16.6, "η": 0.94}, "C_Q_MHz": {"r²SCAN": 14.8, "LAK": 15.3, "HSE06": 15.3}, "η": {"r²SCAN": 0.36, "LAK": 0.37, "HSE06": 0.4}}], "other_atoms_within_4_Å": {"columns": "the atom (and its neighbours), its distance from the defect in Å, C_Q in MHz in the perfect film in r²SCAN, the same here in r²SCAN, LAK and HSE06, and η here in r²SCAN", "rows": ["Zn 31 (3 O and 1 H, was 4 O) 1.83 16.9 -25.1 -25.4 -25.8 0.46", "Zn 30 (3 O, was 4 O) 2.41 -11.9 51.7 52.7 52.4 0.20", "O 105 (In2Zn2) 2.87 -1.73 -2.09 -2.02 -2.19 0.59", "O 141 (In2Zn2) 3.13 -3.04 -3.11 -3.02 -3.22 0.70", "O 127 (InZn3) 3.14 2.90 3.22 3.08 3.36 0.59", "Zn 62 (4 O) 3.14 27.0 19.8 20.0 20.2 0.79", "O 82 (In2Zn) 3.15 4.65 4.17 3.86 4.37 0.30", "Zn 48 (4 O) 3.16 -21.3 -22.1 -22.3 -23.3 0.17", "O 140 (Zn4) 3.21 -1.40 2.08 -1.94 2.19 0.98", "O 79 (InZn3) 3.24 -2.71 3.26 3.16 3.36 0.85", "O 98 (In2Zn3) 3.25 -2.12 -2.13 -2.07 -2.19 0.84", "Zn 35 (5 O) 3.28 13.2 13.7 14.0 13.7 0.83", "O 85 (InZn3) 3.38 3.24 -3.46 -3.27 -3.64 0.85", "In 4 (6 O) 3.48 -211 -191 -190 -199 0.90", "Zn 41 (4 O) 3.48 -10.2 -15.2 -15.4 -15.9 0.73", "O 89 (InZn3) 3.53 4.69 2.81 2.72 2.86 0.53", "O 102 (InZn3) 3.53 -1.68 -1.44 -1.37 -1.43 0.75", "O 113 (InZn3, was InZn4) 3.54 2.56 -2.31 -2.20 -2.31 0.25", "O 146 (In2Zn2) 3.65 2.13 2.09 2.00 2.20 0.96", "Zn 54 (4 O) 3.97 26.5 24.9 25.4 25.3 0.49"]}, "run_times": ["r²SCAN ground state, with core levels and field gradients, in VASP, 2 runs (156 atoms): 590 to 953 s each on 16 vCPUs (AMD EPYC, Intel Xeon).", "LAK ground state, with core levels and field gradients, in VASP (156 atoms): 828 s on 16 vCPUs (AMD EPYC).", "HSE06 ground state, with core levels and field gradients, in VASP (156 atoms): 3,210 s on 16 vCPUs (AMD EPYC)."]}